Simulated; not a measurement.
{"formula": "Cu2ZrTe2S", "space_group": "C2/m", "property": "surface energy and band edges", "of": {"face": "(2 0 -1)", "termination": "TeS, with Zr at 0.34 Å beneath it as cut"}, "method": {"name": "r²SCAN on a slab, with HSE06 for the band edges that are marked so", "program": "dft", "known_error": "In our tests on ten faces, ionisation energies were on average 0.4 eV off in HSE06 and 0.8 in r²SCAN, and up to 1.1 and 1.7 too low (MgO), and seven faces' affinities 0.3 and 0.4 eV off on average, and up to 0.9 and 1.2; the surface energy is untested."}, "notes": ["The cut breaks 4.4 Zr–Te (3.13 Å) bonds per nm², for the two new faces together.", "The slab is bare and stoichiometric. A learned potential (PET-OMat) chose its cut and starting positions, from which r²SCAN relaxed it, with its middle held. A reconstruction may have been missed.", "The values leave out spin–orbit coupling.", "The remaining notes are on the crystal's structure and ground state.", "r²SCAN puts Cu's and Ag's filled d levels too high, so such a compound's gap is typically 0.6 to 1.1 eV too narrow, and can close."], "structure": {"cell": {"a": 19.664, "b": 4.011, "c": 7.251, "beta": 98.59}, "sites": [["Cu", "4i", 0.0419, 0, 0.1623], ["Cu", "4i", 0.2868, 0, 0.5774], ["Zr", "4i", 0.3614, 0, 0.9519], ["Te", "4i", 0.25, 0, 0.2182], ["Te", "4i", 0.4204, 0, 0.625], ["S", "4i", 0.0811, 0, 0.8781]], "relaxed_in": "r²SCAN", "starting_structure": "a calculated one from the Open Quantum Materials Database", "slab": {"atoms": 36, "thickness_A": 18.7, "surface_cell": {"a": 4.01, "b": 11.49, "gamma": 79.9}}}, "values": {"surface_energy_J_per_m2": 0.19, "ionisation_energy_eV": 4.5, "electron_affinity_eV": 4.12, "ionisation_energy_hse06_eV": 4.8, "electron_affinity_hse06_eV": 4.0, "gap_at_face_eV": 0.38, "tensile_surface_stress_averaged_over_directions_N_per_m": 0.4, "outer_atoms_move_out_from_slab_middle_A": {"S": -0.07, "Te": 0.05}}, "ground_state": {"method": "r²SCAN", "program": "dft", "energy_above_hull_meV_per_atom": 9, "magnetic_order": "none"}, "run_times": {"this_property": ["The learned potential PET-OMat, first guess at the structure, which DFT may not use (12 atoms): 11 s on 4 vCPUs (AMD EPYC).", "The learned potential PET-OMat, screening and relaxations of candidate slabs, 3 runs (at most 128 atoms): from 43 s (1 face) to 3.5 min (14 faces) on 16 vCPUs (AMD EPYC), summing to 5.3 min.", "r²SCAN relaxation in a fixed cell, 6 runs (cell with vacuum): from 27 s (24 atoms, 12 k-points, 4 steps) to 2.9 min (60 atoms, 12 k-points, 6 steps) on 16 vCPUs, summing to 6.0 min.", "r²SCAN single point, 6 runs (cell with vacuum): from 26 s (24 atoms, 21 k-points) to 1.7 min (60 atoms, 14 k-points) on 16 vCPUs (Intel Xeon), summing to 4.8 min.", "r²SCAN single point, 6 runs: from 44 s (12 atoms, 126 k-points) to 76 s (36 atoms, 4 k-points, cell with vacuum) on 4 vCPUs (Intel Xeon), summing to 5.8 min.", "r²SCAN single point with band energies, 3 runs (cell with vacuum): from 82 s (36 atoms, 21 k-points, bands at 24 k-points) to 5.2 min (60 atoms, 14 k-points, bands at 24 k-points) on 16 vCPUs (Intel Xeon), summing to 8.2 min.", "r²SCAN single point with band energies, 2 runs (12 atoms, bands at 1 k-point): 21 s (64 k-points) and 30 s (80 k-points) on 4 vCPUs (Intel Xeon).", "HSE06 single point with band energies (12 atoms, 64 k-points, bands at 5 k-points): 64 s on 16 vCPUs (Intel Xeon).", "HSE06 single point (12 atoms, 64 k-points): 3.9 min on 16 vCPUs (AMD EPYC).", "HSE06 single point, 3 runs (cell with vacuum): from 72 s (24 atoms, 12 k-points) to 2.8 min (24 atoms, 8 k-points) on 16 vCPUs (Intel Xeon), summing to 6.8 min.", "Together these used 10 vCPU-hours.", "These runs were for 3 cuts of its faces together."]}}